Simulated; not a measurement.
{"formula": "NbWMoCr", "space_group": "F-43m", "property": "Bader charges", "method": {"name": "r²SCAN, with Bader's analysis of the density", "program": "our DFT code", "known_error": "In our tests on over 100 crystals, our DFT code's and VASP's mean charges of an element differed by 0.01 e in the median, and by about 0.3 e at most, in perchlorates, where our DFT code's match a calculation with all the electrons."}, "notes": ["A Bader charge is not an oxidation state: in a salt it's usually smaller, and in an alloy it also counts how the atoms share the space.", "Our own script averages the atoms' charges, and gives any maximum of the density on a bond between two like atoms of a non-metal or metalloid to those atoms.", "Electrons between the atoms, as in an electride, count as an atom's unless the density has a maximum there.", "The values leave out spin–orbit coupling.", "The remaining notes are on the crystal's structure and ground state.", "r²SCAN puts the magnetic metals Cr, Fe and Co too low in energy beside many of their compounds, so one that has been made can seem unstable, most of all where that element is among its competing phases."], "caution": "The crystal's structure or ground state is in some doubt; see the notes after the results.", "values": {"mean_charges_e": {"Nb": 0.71, "W": -0.46, "Mo": -0.34, "Cr": 0.1}, "mean_basin_volumes_Å3": {"Nb": 14.0, "W": 18.2, "Mo": 16.3, "Cr": 12.2}}, "structure": {"cell": {"a": 6.241}, "sites": [["Nb", "4a", 0, 0, 0], ["W", "4b", 0.5, 0.5, 0.5], ["Mo", "4c", 0.25, 0.25, 0.25], ["Cr", "4d", 0.75, 0.75, 0.75]], "relaxed_in": "r²SCAN", "starting_structure": "a calculated one from the Alexandria database"}, "ground_state": {"method": "r²SCAN", "program": "our DFT code", "energy_above_hull_meV_per_atom": 130, "magnetic_order": "ferromagnetic", "kind_of_order_is_decided_in_this_method": false}, "notes_on_the_results": {"notes": ["The remaining notes are on the crystal's structure and ground state.", "The magnetic order is undecided, since the lowest states are too close to rank with confidence. DFT often gives a metal weak moments that the real one lacks, so this one's may not be real."]}, "run_times": {"this_property": ["Our DFT code, r²SCAN single point with Bader charges (4 atoms, 15×15×15 k-mesh, spin-polarised): 97 s on 4 vCPUs (AMD EPYC)."]}}